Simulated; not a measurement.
{"formula": "Y2RhZn16", "space_group": "R3m", "property": "plasma frequency and Fermi velocity", "method": {"name": "r²SCAN", "program": "The DFT code and BoltzTraP2 26.3.1", "known_error": "In our tests on 28 metals, its plasma frequencies missed the measured ones by 13% in the median and were mostly too high, most of all in the magnets Fe and FeSn, at 1.7 and 2.6 times the measured."}, "notes": ["BoltzTraP2 interpolated the bands from 1572 irreducible k-points. The sums over the Fermi surface are at 300 K, without spin–orbit coupling. The plasma frequency is Drude's, unscreened. All electrons are taken to have one mean free path λ, which isn't calculated. Correlations that make electrons heavier are left out."], "structure": {"cell": {"a": 8.854, "c": 12.934}, "sites": [["Y", "3a", 0, 0, 0], ["Y", "3a", 0, 0, 0.3306], ["Rh", "3a", 0, 0, 0.5622], ["Zn", "3a", 0, 0, 0.7623], ["Zn", "9b", 0.164, 0.836, 0.4932], ["Zn", "9b", 0.1653, 0.8347, 0.1461], ["Zn", "9b", 0.172, 0.828, 0.8426], ["Zn", "18c", 0.0446, 0.3775, 0.3257]], "relaxed_in": "r²SCAN", "starting_structure": "a calculated one from the Alexandria database"}, "values": {"plasma_frequency_eV": 3.24, "rms_fermi_velocity_1e5_m_per_s": 3.81, "resistivity_times_mean_free_path_1e-16_ohm_m2": 20.0, "lowest_plasma_frequency_eV": 2.98, "highest_plasma_frequency_eV": 3.71, "resistivity_times_mean_free_path_along_best_axis_1e-16_ohm_m2": 15.8, "resistivity_times_mean_free_path_along_worst_axis_1e-16_ohm_m2": 23.0}, "ground_state": {"method": "r²SCAN", "program": "dft", "energy_above_hull_meV_per_atom": 11, "magnetic_order": "none"}, "notes_on_the_results": {"notes": ["The plasma frequency is 2.98 eV in the ab plane and 3.71 along c, with a root mean square of 3.24. On their own k-mesh, these sums have 0.43 states per eV and atom at the Fermi level.", "The resistivity times λ is 23.0 × 10⁻¹⁶ Ω m² in the ab plane and 15.8 along c, with a harmonic mean of 20.0."]}, "run_times": {"this_property": ["r²SCAN single point with band energies, 9 runs (19 atoms, 175 k-points): from 18 s (bands at 44 k-points) to 3.6 min (bands at 1,572 k-points) on 16 vCPUs (AMD EPYC), summing to 12 min.", "BoltzTraP2, band interpolation and Boltzmann transport, 5 runs (19 atoms): from 4 s (5 bands, 44 irreducible k-points) to 15 s (7 bands, 1,572 irreducible k-points) on 4 vCPUs (AMD EPYC), summing to 34 s.", "Together these used 3.2 vCPU-hours."]}}